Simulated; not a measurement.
{"material": "amorphous SiO₂/largely crystalline HfO₂ with an oxide layer of 75% Ba and 25% Rb", "family": "dipole layers between amorphous silica and largely crystalline hafnia", "design": {"dopant": "Ba", "codopant": "Rb", "share": 25}, "added_cations_1e14_per_cm2": {"Ba": 5.44, "Rb": 1.81}, "method": "Learned potentials made this structure. NEP89 quenched the two films, and PET-MAD relaxed them, and then, with every mass set to 25 u, melted the middle of the stack at 5000 K, held it at 3200 K for 4.5 ps, cooled it to 1400 K in 9 ps and then to 100 K, and relaxed it. r²SCAN at 500 eV (PAW, Γ point, dipole correction) then relaxed it for up to 12 steps, towards 0.12 eV/Å. Atoms tagged 0 stayed where the potentials put them, and those tagged 2 moved as one body. The undoped stacks' and crystalline oxides' values were calculated beforehand in the DFT code, with the same PAW files. A threshold shift is the vacuum step of a blank, which is the same stack with a layer of HfO₂, less this stack's.", "check_against_measurements": "This method missed its check: for six elements, differences between mean shifts were 0.32 V off, where 0.25 was allowed and predicting no change gives 0.44. That supports a large change's direction, and not its size. The other quantities are unchecked. No measured shift was compared for Ba. No measured shift was compared for Rb.", "limits": "There is no silicon channel, gate metal or fixed charge, and the layer was put at the interface by hand. The potentials have no explicit long-range electrostatics. PET-MAD's energies favour large dipoles more than r²SCAN's do, so it probably exaggerates differences between layers. The slab's free faces can set its gap. The melt's height is fixed by an assumed volume for each oxide, which the added thickness mostly repeats.", "note": "This is one small glass. Its step scatters from glass to glass by 0.6 to 1.2 V, depending on the layer, so only the mean of many is a prediction. A state's shares are as the DFT code divides it among the atoms, and another division would give other shares.", "zero_of_the_shifts": "The blank only adds HfO₂ to HfO₂, which should shift nothing, yet its vacuum step lies 0.26 ± 0.05 V from that of the stack with no layer, for an unknown cause. So the zero of these shifts is unsure by about that much, and those from the blank were mostly more negative than the measured ones.", "threshold_shift_of_all_cells_V": {"mean": -1.419, "standard_error": 0.091, "cells": 123, "mean_from_the_stack_with_no_layer": -1.155}, "r2SCAN": {"vacuum_step_hafnia_less_silica_eV": -1.347, "slab_gap_eV": 4.023, "highest_filled_state_shares": {"Si": 0.05, "O": 0.93, "Hf": 0.0, "Ba": 0.02, "Rb": 0.01}, "lowest_empty_state_shares": {"Si": 0.0, "O": 0.42, "Hf": 0.55, "Ba": 0.03, "Rb": 0.0}, "threshold_shift_V": -0.519, "largest_force_left_eV_per_angstrom": 0.114, "dopants": {"Ba": {"effective_coordination_number": 5.88, "oxygen_bond_angstrom": 2.704, "share_of_its_oxygens_on_Si": 0.58, "share_of_its_oxygens_on_Hf": 0.42}, "Rb": {"effective_coordination_number": 7.05, "oxygen_bond_angstrom": 3.015, "share_of_its_oxygens_on_Si": 0.79, "share_of_its_oxygens_on_Hf": 0.21}}, "Si_O_Si_bridges": 45, "oxygens_on_one_Si": 7, "O_O_bonds": 0}, "structure_from_the_learned_potentials": {"cell_angstrom": [10.5, 10.5, 30.0], "elements": "Si O O O O Si O Si O O O O O O O O Si O O O O Si Si O Si Si Si Si O O O O O O O O O Si O O O Si Si O O O Si O Si Si Si Si O O Si O O O O O O O Si Si O O Si Si O Si O O O O O O O Hf O O O O O O Hf Hf Hf Hf Hf Hf Hf O O Hf Hf Hf Hf Hf Hf Hf Hf Hf Hf O O O O O Hf O O O Hf O O Hf O O O O O O O O O O O O O Hf O O Hf O O O O O Hf O O O O O O O O Ba Ba O Ba O O Ba Rb Ba Rb Ba O", "tags": "000001100110010111111111100010001000000110111110011101001001010011111110221112121112121112222121111112212212211121221112221222122211222211122112111111111111111", "positions_angstrom": [[9.438, 1.567, 7.559], [3.667, 6.087, 7.719], [10.252, 8.343, 5.939], [7.912, 2.169, 7.712], [0.241, 3.894, 8.841], [1.119, 8.185, 11.89], [5.707, 7.369, 12.353], [0.986, 3.529, 7.467], [6.335, 0.138, 7.474], [7.467, 3.508, 12.811], [4.608, 10.314, 11.154], [3.45, 8.221, 9.242], [4.907, 9.695, 5.582], [6.063, 4.369, 10.62], [9.073, 8.654, 8.438], [6.298, 1.813, 14.574], [1.059, 5.398, 12.671], [8.463, 8.276, 10.924], [0.463, 5.03, 11.198], [4.063, 6.359, 14.227], [2.26, 9.319, 11.832], [5.741, 6.046, 11.193], [8.417, 9.816, 11.549], [2.342, 4.474, 13.214], [9.983, 4.825, 9.911], [6.342, 1.71, 7.829], [2.511, 9.424, 8.652], [1.383, 8.343, 6.142], [0.163, 8.551, 13.125], [2.467, 2.821, 7.59], [5.47, 8.047, 7.522], [5.261, 2.635, 7.013], [8.242, 9.893, 13.128], [9.355, 0.16, 6.779], [1.267, 4.969, 6.793], [10.402, 2.577, 6.703], [9.43, 6.233, 9.179], [3.481, 10.419, 5.994], [10.253, 1.352, 8.953], [1.728, 10.409, 9.626], [5.464, 6.689, 9.719], [2.72, 5.62, 6.472], [5.036, 7.695, 13.784], [8.749, 3.919, 10.455], [5.729, 1.665, 9.374], [4.252, 5.484, 11.748], [6.092, 2.731, 13.314], [7.583, 8.795, 6.194], [6.082, 9.27, 6.659], [5.825, 0.856, 10.797], [3.887, 5.033, 13.233], [9.477, 7.776, 9.734], [2.229, 6.995, 5.709], [1.031, 1.87, 11.276], [9.071, 9.065, 6.85], [2.196, 9.582, 5.424], [4.093, 9.022, 13.601], [1.453, 8.596, 7.748], [3.56, 4.339, 5.806], [7.426, 5.894, 11.719], [3.37, 10.364, 7.634], [0.456, 7.939, 10.421], [4.518, 7.212, 8.531], [3.714, 2.834, 6.493], [9.876, 10.425, 11.077], [0.007, 5.556, 13.854], [3.572, 10.083, 12.421], [7.482, 4.298, 11.366], [3.125, 0.894, 13.185], [0.505, 0.812, 10.249], [5.643, 1.956, 11.96], [3.457, 1.497, 5.563], [0.327, 9.788, 22.55], [3.831, 2.014, 22.758], [4.871, 3.818, 13.715], [0.441, 6.374, 18.61], [2.083, 3.47, 20.828], [7.33, 0.542, 24.139], [8.253, 6.319, 16.887], [7.325, 9.788, 22.552], [3.886, 3.413, 18.762], [5.727, 5.658, 19.967], [0.232, 3.542, 18.849], [5.577, 6.948, 24.57], [7.275, 4.536, 20.454], [3.829, 0.54, 24.137], [9.212, 2.11, 19.189], [7.324, 9.433, 20.389], [2.092, 2.382, 19.053], [2.078, 8.379, 23.034], [9.078, 3.132, 23.054], [9.076, 4.506, 24.523], [2.079, 1.692, 24.574], [9.196, 7.458, 18.045], [5.578, 8.378, 23.034], [0.142, 9.841, 20.515], [0.471, 10.473, 17.253], [5.405, 1.999, 19.101], [2.096, 7.37, 19.282], [3.847, 4.822, 20.303], [4.035, 9.738, 20.371], [7.327, 5.798, 24.149], [3.827, 5.799, 24.148], [3.47, 1.032, 19.684], [9.077, 6.947, 24.569], [5.576, 9.753, 24.501], [5.499, 3.303, 20.931], [2.076, 4.506, 24.523], [5.579, 3.13, 23.055], [2.059, 8.846, 20.895], [5.583, 8.472, 20.94], [0.603, 1.035, 19.562], [0.327, 5.798, 24.147], [0.636, 8.995, 18.738], [3.826, 4.538, 22.569], [0.329, 0.542, 24.137], [9.718, 8.804, 16.607], [8.774, 0.428, 20.198], [5.881, 0.341, 20.138], [0.327, 4.54, 22.568], [5.578, 4.507, 24.523], [7.328, 4.54, 22.568], [3.639, 8.678, 18.768], [0.328, 2.017, 22.759], [9.081, 9.751, 24.502], [2.077, 6.948, 24.568], [1.73, 1.677, 17.236], [3.828, 7.262, 22.752], [0.327, 7.261, 22.751], [9.078, 8.377, 23.034], [7.544, 8.542, 18.628], [9.159, 3.344, 20.931], [2.08, 3.131, 23.054], [9.079, 1.69, 24.576], [7.328, 7.261, 22.751], [7.33, 2.016, 22.76], [9.355, 1.216, 17.327], [7.342, 3.009, 18.999], [0.188, 4.932, 20.335], [5.581, 1.691, 24.576], [2.079, 9.753, 24.503], [1.478, 10.088, 15.641], [9.162, 8.505, 20.909], [3.823, 9.787, 22.549], [3.401, 6.008, 18.662], [8.828, 5.757, 19.99], [6.03, 7.96, 15.014], [8.376, 7.265, 13.765], [0.439, 0.732, 13.428], [5.556, 1.161, 17.39], [5.593, 6.98, 17.636], [7.25, 0.119, 10.752], [1.854, 6.813, 12.389], [1.54, 7.67, 15.117], [3.307, 3.116, 10.417], [7.324, 10.41, 15.884], [9.589, 4.056, 16.123], [3.731, 1.434, 15.575], [1.979, 6.022, 20.764]]}, "structure_after_r2SCAN": {"cell_angstrom": [10.5, 10.5, 30.0], "elements": "Si O O O O Si O Si O O O O O O O O Si O O O O Si Si O Si Si Si Si O O O O O O O O O Si O O O Si Si O O O Si O Si Si Si Si O O Si O O O O O O O Si Si O O Si Si O Si O O O O O O O Hf O O O O O O Hf Hf Hf Hf Hf Hf Hf O O Hf Hf Hf Hf Hf Hf Hf Hf Hf Hf O O O O O Hf O O O Hf O O Hf O O O O O O O O O O O O O Hf O O Hf O O O O O Hf O O O O O O O O Ba Ba O Ba O O Ba Rb Ba Rb Ba O", "tags": "000001100110010111111111100010001000000110111110011101001001010011111110221112121112121112222121111112212212211121221112221222122211222211122112111111111111111", "positions_angstrom": [[9.438, 1.567, 7.559], [3.667, 6.087, 7.719], [10.252, 8.343, 5.939], [7.912, 2.169, 7.712], [0.241, 3.894, 8.841], [1.16, 8.143, 11.854], [5.698, 7.373, 12.245], [0.986, 3.529, 7.467], [6.335, 0.138, 7.474], [7.513, 3.529, 12.758], [4.669, 10.278, 11.084], [3.45, 8.221, 9.242], [4.907, 9.695, 5.582], [6.078, 4.348, 10.576], [9.073, 8.654, 8.438], [6.439, 1.882, 14.549], [1.088, 5.337, 12.624], [8.489, 8.264, 10.919], [0.489, 5.001, 11.156], [4.104, 6.356, 14.143], [2.339, 9.225, 11.755], [5.76, 6.032, 11.136], [8.453, 9.807, 11.521], [2.389, 4.439, 13.162], [9.987, 4.827, 9.891], [6.342, 1.71, 7.829], [2.511, 9.424, 8.652], [1.383, 8.343, 6.142], [0.212, 8.525, 13.084], [2.467, 2.821, 7.59], [5.47, 8.047, 7.522], [5.261, 2.635, 7.013], [8.265, 9.884, 13.098], [9.355, 0.16, 6.779], [1.267, 4.969, 6.793], [10.402, 2.577, 6.703], [9.43, 6.233, 9.179], [3.481, 10.419, 5.994], [10.253, 1.352, 8.953], [1.745, 10.426, 9.626], [5.497, 6.669, 9.667], [2.72, 5.62, 6.472], [5.069, 7.694, 13.685], [8.761, 3.91, 10.417], [5.75, 1.672, 9.372], [4.269, 5.464, 11.678], [6.156, 2.74, 13.27], [7.583, 8.795, 6.194], [6.082, 9.27, 6.659], [5.874, 0.835, 10.769], [3.924, 5.017, 13.166], [9.495, 7.772, 9.723], [2.229, 6.995, 5.709], [1.015, 1.887, 11.268], [9.071, 9.065, 6.85], [2.196, 9.582, 5.424], [4.174, 9.054, 13.542], [1.453, 8.596, 7.748], [3.56, 4.339, 5.806], [7.436, 5.896, 11.666], [3.37, 10.364, 7.634], [0.482, 7.919, 10.388], [4.518, 7.212, 8.531], [3.714, 2.834, 6.493], [9.916, 10.4, 11.064], [0.022, 5.458, 13.794], [3.61, 10.045, 12.327], [7.498, 4.307, 11.31], [3.133, 0.879, 13.026], [0.513, 0.817, 10.24], [5.696, 1.912, 11.958], [3.457, 1.497, 5.563], [0.397, 9.704, 22.216], [3.902, 1.931, 22.424], [4.93, 3.823, 13.653], [0.517, 6.282, 18.325], [2.134, 3.385, 20.491], [7.4, 0.458, 23.804], [8.312, 6.254, 16.584], [7.396, 9.704, 22.217], [3.951, 3.322, 18.427], [5.789, 5.561, 19.658], [0.295, 3.455, 18.521], [5.648, 6.865, 24.235], [7.345, 4.444, 20.122], [3.9, 0.457, 23.803], [9.283, 2.034, 18.847], [7.382, 9.372, 20.07], [2.152, 2.307, 18.704], [2.148, 8.296, 22.7], [9.149, 3.049, 22.72], [9.147, 4.423, 24.189], [2.15, 1.608, 24.24], [9.245, 7.349, 17.787], [5.649, 8.295, 22.7], [0.197, 9.759, 20.197], [0.546, 10.372, 17.005], [5.464, 1.917, 18.812], [2.163, 7.273, 18.998], [3.909, 4.728, 19.978], [4.097, 9.658, 20.047], [7.398, 5.715, 23.814], [3.898, 5.715, 23.814], [3.524, 0.945, 19.358], [9.148, 6.864, 24.235], [5.647, 9.669, 24.167], [5.574, 3.215, 20.61], [2.146, 4.423, 24.189], [5.65, 3.047, 22.721], [2.132, 8.76, 20.58], [5.652, 8.386, 20.603], [0.674, 0.927, 19.198], [0.398, 5.714, 23.813], [0.693, 8.873, 18.452], [3.896, 4.455, 22.235], [0.399, 0.458, 23.803], [9.773, 8.716, 16.349], [8.85, 0.349, 19.865], [5.935, 0.271, 19.872], [0.397, 4.456, 22.234], [5.648, 4.423, 24.188], [7.399, 4.457, 22.234], [3.694, 8.593, 18.448], [0.399, 1.933, 22.424], [9.151, 9.668, 24.168], [2.147, 6.864, 24.233], [1.763, 1.618, 16.898], [3.899, 7.179, 22.418], [0.398, 7.178, 22.416], [9.149, 8.294, 22.7], [7.601, 8.47, 18.315], [9.226, 3.266, 20.598], [2.15, 3.047, 22.72], [9.15, 1.607, 24.242], [7.398, 7.178, 22.417], [7.4, 1.933, 22.426], [9.423, 1.134, 17.001], [7.411, 2.928, 18.662], [0.263, 4.835, 20.003], [5.651, 1.608, 24.242], [2.15, 9.67, 24.168], [1.648, 9.904, 15.496], [9.222, 8.424, 20.577], [3.894, 9.703, 22.215], [3.449, 5.906, 18.353], [8.884, 5.677, 19.638], [6.094, 7.925, 14.89], [8.453, 7.239, 13.738], [0.49, 0.702, 13.412], [5.626, 1.004, 17.157], [5.644, 6.903, 17.371], [7.309, 0.123, 10.711], [1.869, 6.758, 12.357], [1.555, 7.479, 15.079], [3.327, 3.047, 10.424], [7.394, 10.293, 15.688], [8.966, 3.781, 15.594], [3.817, 1.299, 15.4], [2.06, 5.934, 20.478]]}, "run_times": ["melt and quench of 2 cells with the learned potential PET-MAD, 64 runs (159 atoms): 1,761 to 6,635 s each on 4 vCPUs (AMD EPYC, Intel Xeon).", "r²SCAN relaxation, 123 runs (159 atoms): 126 to 4,817 s each on 16 vCPUs (AMD EPYC, Intel Xeon).", "HSE06 single point, 4 runs (159 atoms): 655 to 1,001 s each on 16 vCPUs (Intel Xeon)."]}